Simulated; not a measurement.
{"formula": "CdS", "space_group": "P6_3mc", "property": "the gap and the moments in a hybrid functional", "method": {"name": "a hybrid functional, starting from the crystal as relaxed in r²SCAN+rVV10", "program": "dft", "settings": {"hybrid": "B3LYP"}, "run_in": "B3LYP", "as_run": ["The DFT code calculated the crystal as relaxed in r²SCAN+rVV10, with no atom moved, in B3LYP, which has 20% exact exchange at every range, with parameters fitted to molecules."], "in_general": "Bands and any moments are made self-consistent in the hybrid from the ground state's magnetic order, with atoms held and without spin–orbit coupling. The less a crystal screens, the more exact exchange it needs. In our tests against 125 nonmagnetic solids' measured gaps, HSE06 was mostly nearer where PBE0 gave under 5 eV, which averaged 0.5 too wide. PBE0 was nearer above. Beyond 6.5 eV both fell short. The DFT code gives the levels and the moments, and our own scripts find the band edges among them."}, "notes": ["The DFT code calculated the crystal as relaxed in r²SCAN+rVV10, with no atom moved, in B3LYP, which has 20% exact exchange at every range, with parameters fitted to molecules."], "structure": {"cell": {"a": 4.146, "c": 6.731}, "sites": [["Cd", "2b", "1/3", "2/3", 0], ["S", "2b", "1/3", "2/3", 0.3773]], "relaxed_in": "r²SCAN+rVV10", "starting_structure": "a measured one from the Crystallography Open Database"}, "values": {"band_gap_by_B3LYP_in_eV": 2.47}, "notes_on_the_results": {"notes": ["Band gap (B3LYP): 2.47 eV, direct, at Γ. r²SCAN+rVV10's own gap is 1.61 eV, and direct."]}, "run_times": {"this_calculation": ["B3LYP single point (4 atoms, 144 k-points): 18 s on 16 vCPUs (Intel Xeon)."]}}